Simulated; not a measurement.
{"material": "amorphous In₀.₆Sr₀.₄O₁.₃ on 4H-SiC", "family": "amorphous insulators on GaN and silicon carbide", "design": {"channel": "4H-SiC", "host": "In", "guest": "Sr", "share": 0.4, "nitrogen": 0}, "what": "one cell of amorphous In₀.₆Sr₀.₄O₁.₃", "formula": "In30Sr20O65", "method": "Quenched from the melt with the learned potential PET-MAD, which also gave the vibrations, and relaxed with its cell in r²SCAN (our DFT code). The gap with vibrations is from one snapshot, so its difference from the gap at rest is noisy. A gap is at Γ. It passes over one filled level for every 20 anions, and up to as many empty ones that are spread over fewer than ten atoms. The optical permittivity is from r²SCAN in VASP.", "check_against_measurements": {"summary": "Barriers for holes were compared with 18 photoemission values from three groups, mostly of simple oxides on GaN. A change of insulator within one group's values was 0.63 eV off, against 1.03 eV for predicting no change, but among the metal oxides alone it was hardly better than predicting no change. Barriers for electrons failed the same check (1.6 eV off, no better than no change), and oxynitrides, the interface's own dipole and the other properties are unchecked.", "properties": {"barrier for holes": {"bar": "missed, with an error in a change of 0.63 eV, where 0.5 was allowed and predicting no change gives 1.03", "least_change_taken_as_resolved": "0.65 eV"}}, "failed": {"barrier for electrons": "an error in a change of 1.63 eV, against a bar of 0.50 and 1.60 for predicting no change"}}, "known_limit": "Against 12 measured cases on GaN and SiC, ten of this method's conduction edges were within about 0.8 eV, as often high as low. MgO's was about 3 eV too low, and that of an oxide of Al and Ti 1.5 eV too high. So a change in the barrier for electrons between insulators was no better than predicting none.", "caveats": ["By our own rule, a cell is partly crystallised if its cations' strongest Bragg peak is over half a perfect crystal's. Glassy ones have 0.15 to 0.4 of it, and some lie between.", "The hybrid's gaps of these glasses can miss those of real films by about 2 eV either way. Silica's is 9.9 eV against a measured 8.9 (Afanas'ev and Stesmans, 2000), and MgO's barriers on GaN are 2.3 eV for holes and 0.1 for electrons, against a measured 1.2 and 2.8 (Supardan and colleagues, 2019)."], "quench_ps": 13.8, "partly_crystallised": false, "density_g_cm3": 5.383, "optical_permittivity_zz": 3.748, "gap_ev": {"r2scan": 1.968, "hse06": 2.91, "dielectric_dependent_pbe0": 3.78, "dielectric_dependent_pbe0_with_vibrations": 3.57}, "cations": {"In": {"anions_around": 4.667, "median_bond_angstrom": 2.111}, "Sr": {"anions_around": 6.05, "median_bond_angstrom": 2.539}}, "largest_force_left_ev_angstrom": 0.05, "structure_from_learned_potential": {"lattice_angstrom": [[12.45, 0.0, 0.0], [0.0, 12.45, 0.0], [0.0, 0.0, 12.45]], "sites_fractional": [["Sr", 0.6808, 0.3425, 0.4686], ["In", 0.7533, 0.3504, 0.1394], ["In", 0.8658, 0.1905, 0.6714], ["In", 0.0857, 0.7014, 0.3366], ["In", 0.0521, 0.0213, 0.9857], ["O", 0.0347, 0.428, 0.5621], ["O", 0.2863, 0.4125, 0.6244], ["O", 0.198, 0.6542, 0.7063], ["In", 0.3101, 0.2245, 0.343], ["Sr", 0.5982, 0.8325, 0.879], ["O", 0.3922, 0.6014, 0.5529], ["O", 0.5044, 0.213, 0.0884], ["In", 0.0967, 0.2666, 0.5714], ["O", 0.3872, 0.8668, 0.0181], ["O", 0.2166, 0.2014, 0.4768], ["O", 0.3237, 0.402, 0.3594], ["O", 0.7851, 0.6196, 0.225], ["O", 0.7416, 0.1959, 0.7939], ["O", 0.0044, 0.2817, 0.7443], ["In", 0.8888, 0.9443, 0.7667], ["O", 0.5489, 0.314, 0.8473], ["In", 0.4854, 0.8169, 0.1419], ["In", 0.8105, 0.5779, 0.8539], ["In", 0.7015, 0.8615, 0.2599], ["Sr", 0.8339, 0.0503, 0.4418], ["Sr", 0.0665, 0.2403, 0.1704], ["Sr", 0.3918, 0.2731, 0.7295], ["O", 0.9365, 0.6508, 0.9558], ["O", 0.7954, 0.3453, 0.6319], ["In", 0.6563, 0.6384, 0.1167], ["O", 0.4613, 0.8279, 0.475], ["Sr", 0.8968, 0.254, 0.9333], ["In", 0.238, 0.4949, 0.0106], ["O", 0.7104, 0.6618, 0.9561], ["O", 0.637, 0.4674, 0.1065], ["O", 0.6971, 0.3012, 0.283], ["O", 0.0824, 0.1951, 0.9771], ["Sr", 0.8663, 0.6871, 0.5601], ["O", 0.6562, 0.1242, 0.4984], ["Sr", 0.7718, 0.012, 0.0171], ["O", 0.4296, 0.0976, 0.6427], ["In", 0.3736, 0.7168, 0.9241], ["O", 0.4984, 0.675, 0.0429], ["In", 0.8375, 0.7761, 0.0024], ["In", 0.6237, 0.8268, 0.5177], ["O", 0.6715, 0.6649, 0.514], ["O", 0.1991, 0.1856, 0.6905], ["O", 0.6598, 0.5219, 0.7779], ["O", 0.4121, 0.816, 0.7967], ["In", 0.9305, 0.4302, 0.6976], ["In", 0.2731, 0.0776, 0.5744], ["O", 0.3131, 0.189, 0.9002], ["O", 0.5074, 0.3215, 0.5706], ["O", 0.549, 0.4961, 0.3848], ["O", 0.022, 0.5474, 0.3209], ["O", 0.2084, 0.9281, 0.5885], ["In", 0.4123, 0.4408, 0.5021], ["Sr", 0.9568, 0.5512, 0.132], ["O", 0.7309, 0.203, 0.0469], ["O", 0.0773, 0.036, 0.1538], ["O", 0.7476, 0.866, 0.4197], ["O", 0.548, 0.9467, 0.2432], ["O", 0.2598, 0.2325, 0.1885], ["O", 0.8416, 0.4147, 0.8507], ["O", 0.9133, 0.5939, 0.7193], ["Sr", 0.5524, 0.6335, 0.6719], ["Sr", 0.345, 0.9887, 0.8747], ["O", 0.3778, 0.4178, 0.0544], ["In", 0.4984, 0.1625, 0.4967], ["In", 0.594, 0.187, 0.9461], ["In", 0.3472, 0.2499, 0.0499], ["O", 0.5788, 0.0302, 0.8959], ["O", 0.8236, 0.03, 0.6426], ["O", 0.5861, 0.7184, 0.2607], ["Sr", 0.6306, 0.0462, 0.6968], ["O", 0.4145, 0.5798, 0.8247], ["O", 0.804, 0.9985, 0.2348], ["In", 0.9674, 0.933, 0.2256], ["Sr", 0.618, 0.1343, 0.233], ["In", 0.2807, 0.52, 0.7509], ["Sr", 0.173, 0.5654, 0.5366], ["O", 0.0755, 0.3344, 0.3467], ["O", 0.787, 0.8669, 0.8688], ["O", 0.3492, 0.8198, 0.2493], ["Sr", 0.2051, 0.836, 0.1034], ["O", 0.0554, 0.7223, 0.4957], ["O", 0.9258, 0.0605, 0.8795], ["O", 0.3658, 0.0647, 0.4223], ["O", 0.6912, 0.8295, 0.0926], ["O", 0.9111, 0.362, 0.1079], ["O", 0.9931, 0.9416, 0.3971], ["O", 0.9785, 0.8382, 0.6785], ["In", 0.6918, 0.5896, 0.3637], ["In", 0.1782, 0.4612, 0.2907], ["In", 0.4174, 0.9297, 0.3509], ["Sr", 0.5345, 0.4884, 0.9428], ["O", 0.2299, 0.6149, 0.348], ["O", 0.135, 0.457, 0.1308], ["O", 0.6207, 0.8407, 0.6797], ["O", 0.0447, 0.7798, 0.2044], ["O", 0.226, 0.6594, 0.9802], ["O", 0.2082, 0.4141, 0.8629], ["O", 0.9303, 0.9027, 0.0557], ["In", 0.0572, 0.8866, 0.5373], ["In", 0.9514, 0.4221, 0.4093], ["O", 0.8121, 0.4961, 0.4469], ["O", 0.1611, 0.9131, 0.9238], ["In", 0.6943, 0.3579, 0.7682], ["Sr", 0.0754, 0.732, 0.8311], ["In", 0.1553, 0.2489, 0.8402], ["Sr", 0.3318, 0.7848, 0.6294], ["Sr", 0.4977, 0.3872, 0.2271], ["Sr", 0.42, 0.6611, 0.3644], ["O", 0.4794, 0.2299, 0.343], ["O", 0.9513, 0.1962, 0.5267]]}, "structure_after_r2scan": {"lattice_angstrom": [[12.384, -0.12, -0.145], [-0.12, 12.583, -0.12], [-0.145, -0.12, 12.35]], "sites_fractional": [["Sr", 0.6811, 0.3453, 0.4673], ["In", 0.7515, 0.349, 0.1386], ["In", 0.8642, 0.194, 0.6669], ["In", 0.0899, 0.7018, 0.3378], ["In", 0.0556, 0.0246, 0.9908], ["O", 0.0345, 0.4296, 0.5668], ["O", 0.2864, 0.4129, 0.6199], ["O", 0.198, 0.6508, 0.7073], ["In", 0.3123, 0.2228, 0.3369], ["Sr", 0.5979, 0.8359, 0.8807], ["O", 0.394, 0.6016, 0.5514], ["O", 0.5006, 0.2106, 0.0833], ["In", 0.0985, 0.2715, 0.5484], ["O", 0.3889, 0.8622, 0.0174], ["O", 0.2132, 0.192, 0.4623], ["O", 0.325, 0.3998, 0.3573], ["O", 0.7871, 0.6238, 0.2273], ["O", 0.7398, 0.1969, 0.791], ["O", 0.9961, 0.28, 0.7529], ["In", 0.8878, 0.9452, 0.769], ["O", 0.5488, 0.3123, 0.8476], ["In", 0.4858, 0.8129, 0.1437], ["In", 0.8083, 0.5762, 0.8552], ["In", 0.7032, 0.8635, 0.2613], ["Sr", 0.8337, 0.0515, 0.4414], ["Sr", 0.0656, 0.2447, 0.1723], ["Sr", 0.389, 0.2752, 0.7272], ["O", 0.9353, 0.6513, 0.9604], ["O", 0.7959, 0.348, 0.6325], ["In", 0.6566, 0.6391, 0.1166], ["O", 0.4635, 0.8265, 0.4771], ["Sr", 0.8963, 0.2537, 0.934], ["In", 0.2361, 0.4922, 0.0101], ["O", 0.7077, 0.661, 0.9552], ["O", 0.6391, 0.4681, 0.1066], ["O", 0.6936, 0.3024, 0.2809], ["O", 0.0866, 0.197, 0.9772], ["Sr", 0.8715, 0.6816, 0.564], ["O", 0.6576, 0.1277, 0.5003], ["Sr", 0.7762, 0.012, 0.0224], ["O", 0.4283, 0.1033, 0.6411], ["In", 0.3733, 0.7124, 0.9221], ["O", 0.4954, 0.67, 0.0458], ["In", 0.8381, 0.7762, 0.0044], ["In", 0.628, 0.8253, 0.5205], ["O", 0.6741, 0.6665, 0.517], ["O", 0.1916, 0.1917, 0.6771], ["O", 0.658, 0.5183, 0.7743], ["O", 0.4117, 0.8118, 0.7966], ["In", 0.9347, 0.4287, 0.7044], ["In", 0.2707, 0.079, 0.5694], ["O", 0.3096, 0.1857, 0.8904], ["O", 0.5084, 0.3244, 0.5708], ["O", 0.5506, 0.497, 0.3844], ["O", 0.0242, 0.5477, 0.3229], ["O", 0.21, 0.9297, 0.591], ["In", 0.4146, 0.4422, 0.5019], ["Sr", 0.9545, 0.5497, 0.1321], ["O", 0.7306, 0.201, 0.0476], ["O", 0.0709, 0.0484, 0.1598], ["O", 0.749, 0.8677, 0.4225], ["O", 0.5491, 0.9451, 0.246], ["O", 0.2601, 0.2351, 0.1815], ["O", 0.8397, 0.4158, 0.8558], ["O", 0.918, 0.5922, 0.7261], ["Sr", 0.5524, 0.6357, 0.6747], ["Sr", 0.3459, 0.9855, 0.8768], ["O", 0.3769, 0.4159, 0.05], ["In", 0.4992, 0.1647, 0.4972], ["In", 0.5937, 0.1858, 0.9431], ["In", 0.3437, 0.2498, 0.0414], ["O", 0.5779, 0.029, 0.8942], ["O", 0.8277, 0.0318, 0.6437], ["O", 0.5891, 0.7185, 0.2625], ["Sr", 0.6303, 0.0463, 0.6956], ["O", 0.4147, 0.5774, 0.8231], ["O", 0.8063, 0.9984, 0.2362], ["In", 0.9721, 0.9359, 0.2304], ["Sr", 0.6124, 0.1347, 0.2306], ["In", 0.276, 0.5165, 0.7517], ["Sr", 0.1741, 0.5641, 0.5343], ["O", 0.078, 0.3391, 0.3587], ["O", 0.7888, 0.8648, 0.8705], ["O", 0.3497, 0.8148, 0.2491], ["Sr", 0.2051, 0.8272, 0.0998], ["O", 0.0608, 0.7237, 0.4984], ["O", 0.9242, 0.0595, 0.8872], ["O", 0.3681, 0.0625, 0.4195], ["O", 0.6902, 0.8289, 0.0926], ["O", 0.9108, 0.3613, 0.1141], ["O", 0.9946, 0.9454, 0.402], ["O", 0.9759, 0.8378, 0.6809], ["In", 0.6927, 0.5923, 0.364], ["In", 0.18, 0.4623, 0.2919], ["In", 0.4194, 0.9262, 0.3535], ["Sr", 0.5342, 0.4864, 0.9408], ["O", 0.2329, 0.6159, 0.3483], ["O", 0.134, 0.4576, 0.1311], ["O", 0.621, 0.8442, 0.6828], ["O", 0.0496, 0.7851, 0.2097], ["O", 0.225, 0.6545, 0.9775], ["O", 0.203, 0.411, 0.86], ["O", 0.9341, 0.9013, 0.0607], ["In", 0.0555, 0.8859, 0.5417], ["In", 0.9499, 0.4268, 0.4108], ["O", 0.8126, 0.5007, 0.4471], ["O", 0.1613, 0.9161, 0.9281], ["In", 0.6925, 0.3563, 0.7658], ["Sr", 0.0702, 0.7256, 0.8283], ["In", 0.15, 0.2439, 0.8331], ["Sr", 0.3294, 0.7832, 0.6265], ["Sr", 0.4984, 0.386, 0.2249], ["Sr", 0.4232, 0.6597, 0.3643], ["O", 0.4807, 0.2312, 0.3429], ["O", 0.9449, 0.2052, 0.5191]]}, "run_times": ["r²SCAN and HSE06 on the channel's crystal in our DFT code (8 atoms): 8 s on 16 vCPUs (Intel Xeon).", "melt, quench and vibrations of the glass with PET-MAD, 6 runs (115 atoms): 1,625 to 1,977 s each on 4 vCPUs (AMD EPYC).", "r²SCAN relaxation of the glass in our DFT code, 6 runs (115 atoms): 126 to 589 s each on 16 vCPUs (AMD EPYC, Intel Xeon).", "levels of the glass in our DFT code, once with HSE06 and twice with dielectric-dependent PBE0, 6 runs (115 atoms): 417 to 945 s each on 16 vCPUs (AMD EPYC, Intel Xeon).", "melt and quench of the insulator on the channel with PET-MAD, 10 runs (279 atoms): 686 to 2,121 s each on 16 vCPUs (AMD EPYC, Intel Xeon).", "r²SCAN relaxation of the stack in our DFT code, 10 runs (375 atoms): 312 to 957 s each on 16 vCPUs (AMD EPYC, Intel Xeon)."]}